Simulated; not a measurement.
{"formula": "Ti3Rh2IrGa3", "space_group": "P-62m", "property": "relaxed structure and formation energy", "method": {"name": "r²SCAN", "program": "dft", "known_error": "On alloys and other crystals with few anions or none in our tests, it missed measured formation enthalpies by 0.05 eV per atom and volumes by 1.5% on average. Its competing phases and elements may have used any of our builds. Put on one zero, their energies agreed within 0.13 meV per atom in nine of ten, but about one magnetic run in fifty ended in another state."}, "notes": ["A learned potential took the relaxation's first steps, and DFT finished it. No distortion of lower symmetry was looked for, except any that an order of spins or orbitals brings, so the crystal may be unstable against one.", "The values with spin–orbit coupling rest on a further run, with no atom moved and the spins started along c. All the others leave it out.", "The hull is built from a list of measured and predicted phases of these elements, in the same method. Most of those were relaxed by a learned potential and then loosely by DFT, which in a few left the potential's cell as it was.", "In our tests the cohesive energies of 22 transition metals missed by 0.4 eV per atom on average, and a compound carries its elements' errors in proportion.", "The states at the Fermi level are averaged over about 0.1 eV.", "The formation energy is relative to ω-Ti (lower in r²SCAN than its usual form), fcc Rh, fcc Ir and α-Ga.", "Our list of phases has no other structure of this formula, so none was compared.", "r²SCAN can give a metal moments that are too large, or that the real one lacks, and can choose the wrong order."], "caution": "Some of these results are doubtful; see the notes after them.", "values": {"formation_energy_eV_per_atom": -0.733, "energy_above_hull_meV_per_atom": 109, "cohesive_energy_eV_per_atom": 5.24, "band_gap_eV": 0.0, "states_at_fermi_level_per_eV_per_atom": 0.39, "unenhanced_sommerfeld_coefficient_mJ_per_K2_per_mol_of_atoms": 0.91, "density_g_per_cm3": 9.28, "volume_Å3_per_atom": 14.93, "magnetic_order": "ferrimagnetic", "kind_of_order_is_decided_in_this_method": false, "net_moment_μB_per_formula_unit": 0.52, "formation_energy_with_spin_orbit_eV_per_atom": -0.73, "band_gap_with_spin_orbit_eV": 0.0, "states_at_fermi_level_with_spin_orbit_per_eV_per_atom": 0.39, "dimensions_of_bonding": 3, "is_polar": false, "nearest_neighbours_Å": {"Ti–Rh": 2.57, "Ti–Ir": 2.63, "Ir–Ga": 2.69}, "neighbours": {"Ti": "2 Rh at 2.57 Å, 2 Ir at 2.63 Å, 6 Ga (2 at 2.84 and 4 at 2.87 Å) and 2 Ti at 2.90 Å [anticuboctahedron]", "Rh": "3 Ti at 2.57 Å, 6 Ga at 2.74 Å and 2 Rh at 2.90 Å", "Ir": "6 Ti at 2.63 Å, 3 Ga at 2.69 Å and 2 Ir at 2.90 Å", "Ga": "1 Ir at 2.69 Å, 4 Rh at 2.74 Å, 6 Ti (2 at 2.84 and 4 at 2.87 Å) and 2 Ga at 2.90 Å"}, "lowest_mixture_of_other_formulas": [{"formula": "Ti3RhIr2Ga3", "space_group": "P-62m", "share_of_atoms": 0.5, "formation_energy_eV_per_atom": -0.873, "structure_is_from": "OQMD"}, {"formula": "Rh2TiGa", "space_group": "I4/mmm", "share_of_atoms": 0.333, "formation_energy_eV_per_atom": -0.951, "structure_is_from": "OQMD"}, {"formula": "TiGa", "space_group": "P4/mmm", "share_of_atoms": 0.167, "formation_energy_eV_per_atom": -0.527, "structure_is_from": "the Materials Project"}], "energy_above_that_mixture_meV_per_atom": 109}, "structure": {"cell": {"a": 7.313, "c": 2.901}, "sites": [["Ti", "3f", 0.2996, 0, 0], ["Rh", "2c", "1/3", "2/3", 0], ["Ir", "1b", 0, 0, 0.5], ["Ga", "3g", 0.6328, 0, 0.5]], "relaxed_in": "r²SCAN", "before_relaxation": {"source": "a calculated one from the Alexandria database", "space_group": "P-62m", "cell": {"a": 7.387, "c": 2.892}, "sites": [["Ti", "3f", 0.3011, 0, 0], ["Rh", "2c", "1/3", "2/3", 0], ["Ir", "1b", 0, 0, 0.5], ["Ga", "3g", 0.6346, 0, 0.5]]}}, "notes_on_the_results": {"notes": ["The magnetic order is undecided, since the lowest states are too close to rank with confidence."]}, "run_times": {"relaxation_and_ground_state": ["The learned potential PET-MAD, first guess at the structure, which DFT may not use (9 atoms): 13 s on 4 vCPUs (Intel Xeon).", "r²SCAN single point, 7 runs (9 atoms): from 12 s (300 k-points, light settings) to 73 s (960 k-points, spin-polarised) on 4 vCPUs (Intel Xeon), summing to 4.6 min.", "r²SCAN single point, 5 runs (spin-polarised): from 35 s (18 atoms, 216 k-points, light settings) to 2.0 min (18 atoms, 480 k-points) on 16 vCPUs, summing to 4.9 min.", "r²SCAN relaxation, 4 runs (spin-polarised): from 27 s (9 atoms, 325 k-points, 6 steps) to 98 s (36 atoms, 100 k-points, 6 steps) on 16 vCPUs, summing to 4.0 min.", "r²SCAN single point (18 atoms, 150 k-points, spin-polarised, light settings): 2.4 min on 4 vCPUs (Intel Xeon).", "r²SCAN single point, 2 runs (18 atoms, 216 k-points, spin-polarised, light settings): 79 s to 1.7 min each on 16 vCPUs (Intel Xeon).", "r²SCAN single point with band energies (9 atoms, 960 k-points, bands at 286 k-points, spin-polarised): 58 s on 16 vCPUs (Intel Xeon).", "r²SCAN single point with density of states (9 atoms, 150 k-points, 1,200-point k-mesh for the density of states, spin-polarised): 40 s on 16 vCPUs (Intel Xeon).", "r²SCAN+SOC single point with density of states (9 atoms, 150 k-points, 1,200-point k-mesh for the density of states): 90 s on 16 vCPUs (Intel Xeon).", "Together these used 4.5 vCPU-hours."]}}